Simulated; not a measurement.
{"formula": "SrCu2O4", "space_group": "I4_1/a", "property": "point defect", "of": {"defect": "Y on Sr's site"}, "method": {"name": "r²SCAN supercell at one k-point, searched from several starting structures in PBEsol, corrected for its size, and set against HSE06's band edges", "program": "VASP 6.6.1, with our DFT code for the band edges and the permittivity, and pydefect 0.10.1 for the correction"}, "notes": ["Charges from +1 to −1 were calculated, in a supercell of 70 atoms whose images lie 9.5 Å apart. There, at one mean-value k-point, away from Γ, VASP relaxed ten defect structures with PBEsol, and then, with r²SCAN, the best at each charge that the defect held. A relaxation stops, often at its first step in the second functional, once it is predicted to gain under 4 meV more in the first or 8 meV in the second, and that gain is counted. One that runs out of steps may have up to 50 meV left. The size correction (after Kumagai and Oba) uses a static permittivity of 9.6 to 14.7 by axis.", "The remaining notes are on the crystal's structure and ground state.", "In our tests on oxides and fluorides of Cu or Ag that is beyond divalent, the gap in r²SCAN was typically 45 to 65% narrower than HSE06's, which may itself be too wide."], "caution": "Some of these results are doubtful; see the notes after them.", "structure": {"origin_choice": 2, "cell": {"a": 5.954, "c": 9.464}, "sites": [["Sr", "4a", 0, 0.25, 0.125], ["Cu", "8d", 0, 0, 0.5], ["O", "16f", 0.1426, 0.0103, 0.3283]], "relaxed_in": "r²SCAN", "starting_structure": "a calculated one, made by putting other elements into a structure from the Materials Project or the Crystallography Open Database and relaxing it with the learned potential PET-OMat"}, "values": {"host_band_gap_eV": 2.31, "stable_charges": [1, 0], "further_charges_may_be_stable": true, "transition_levels": [{"charges": "+1/0", "above_valence_band_eV": null, "below_conduction_band_eV": null}], "formation_energy_with_fermi_level_at_valence_band_top_eV": {"+1": -1.74, "0": null}, "formation_energy_with_fermi_level_in_mid_gap_eV": -0.59, "growth_for_these_energies": {"chemical_potentials_from_elements_at_0_K_eV": {"Y": -8.36, "Sr": -5.26}, "in_equilibrium_with": ["solid CuO from the Materials Project", "solid SrCuO₂ from the Materials Project", "solid YCu₂O₄ from the Materials Project"]}, "unpaired_electrons": {"+1": 0, "0": 1}}, "ground_state": {"method": "r²SCAN", "program": "our DFT code", "energy_above_hull_meV_per_atom": 0, "magnetic_order": "none"}, "notes_on_the_results": {"notes": ["Aligned by the mean electrostatic potential, HSE06's valence-band top lies 1.01 eV below r²SCAN's, and its conduction-band bottom 0.33 eV above r²SCAN's, whose gap is 0.97 eV with the supercell's settings. Unless it is said below, a deep level stays put while those edges move, so its depth changes by that edge's shift.", "It isn't known whether the defect can turn negative.", "At a charge of +1, it has 8 O at 2.40 Å, where Sr had 8 O at 2.54 to 2.60 Å. At a charge of 0 the defect has the localised electron. 25% of its orbital is on one Cu, with 20% in all on three O nearby. The Cu's 4 bonds to O, of 1.85 Å, lengthen by 0.05 Å.", "By these energies the crystal can't form from O₂ at 1000 K and 1 bar (−1.10 eV for O), so the growth that needs the least of that gas is taken, whether or not it is the best.", "The following capture's numbers are only for information, and aren't settled, since the energy of one of its two charges isn't. At a charge of 0 the defect can capture a hole from the valence-band top, which frees 2.00 eV. The atoms then move, by 0.9 amu^½ Å in mass-weighted distance, and give 0.19 eV to phonons, so the emission peaks at 1.81 eV. Of that relaxation, 0.05 eV is the correction for the cell's size, mostly for the ions' polarisation beyond it. The motion and its forces are only those within the cell. By the forces that set off that motion, the phonons' mean energy is 57 meV, and so the Huang–Rhys factor is 3.4. That makes the band 0.25 eV wide at half its height in the cold, and 0.28 eV at 300 K. The two states' parabolas cross 4.2 eV up, which is the classical barrier to capture without light. Any error in HSE06's gap passes into these energies.", "At a charge of −1 the extra electrons spread widely from each of the search's usual starting structures that settled in PBEsol, whose conduction band lies too low. So four distorted starting structures were relaxed again at a k-point where that band lies 0.07 eV higher. None gave a settled structure with those electrons localised in the gap. A DX centre isn't ruled out.", "At a charge of 0 the electron is loosely trapped. In our tests such ones came out up to 1.1 eV deeper than in HSE06, so that charge's energy and levels aren't settled.", "These numbers aren't settled, and are only for information. With the Fermi level at the valence-band top, the formation energy came out at 0.26 eV at a charge of 0. A localised carrier's energy is from an orbital of the distorted cell without it, and moves with its band edge from r²SCAN to HSE06. Counted from the valence-band top, the runs put the level (+1/0) at 2.00 eV.", "With the Fermi level less than 1.74 eV above the valence-band top its energy is below zero, so it would form until it had pushed the Fermi level back.", "Only the nearest neighbours are listed, so longer bonds may be left out. Where Y has a partly filled d shell, its levels are less sure, since r²SCAN misplaces such a shell."], "on_the_method": {"known_error": "Twenty donors' levels were 0.15 eV from measured ones on average, but the seven deeper than 0.1 eV were 0.4 off and the worst 1.4; formation energies were 0.5 eV off for Schottky and Frenkel pairs, nearly all in halides, and a like calculation of neutral oxygen vacancies was 0.8 eV off."}}, "run_times": {"this_property": ["Our DFT code, r²SCAN single point (14 atoms, 4×4×4 k-mesh): 5 s on 4 vCPUs (Intel Xeon 6975P-C).", "Our DFT code, HSE06 single point with band energies (14 atoms, 5×5×5 k-mesh, bands at 1 k-point): 53 s on 16 vCPUs (Intel Xeon).", "Our DFT code, r²SCAN single point with band energies (14 atoms, 5×5×5 k-mesh, bands at 4 k-points): 5 s on 4 vCPUs (AMD EPYC).", "Our DFT code, r²SCAN DFPT Γ-point phonons, permittivity and Born charges with their ground state (14 atoms, 128 k-points, further k-points of its own for the field's response): 48 s on 16 vCPUs (Intel Xeon).", "pydefect, finite-size charge corrections, 16 runs: 2 s each on 4 vCPUs (AMD EPYC), summing to 32 s.", "Its runs, timed or not, include those on the perfect crystal, and any on an element, but not those behind its hull of competing phases."]}}